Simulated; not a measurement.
{"formula": "SnSb", "space_group": "Fm-3m", "property": "surface energy and work function", "of": {"face": "(1 1 0)", "termination": "half a plane of SnSb, with SnSb at 2.16 Å beneath it as cut"}, "method": {"name": "r²SCAN+rVV10 on a slab", "program": "dft", "known_error": "In our r²SCAN tests, work functions were 0.2 eV too low on average and up to 0.7 (37 faces of 16 crystals), and five elements' mean surface energies within 21% of measurement; compounds' are untested."}, "notes": ["The surface stress is rough: in our test on one face of a metal, it went from 0.8 to 1.9 N/m with the mesh and the thickness.", "The cut leaves half of one plane on each side, and a face that ends in a whole plane can have very different values.", "The cut breaks 15.2 Sn–Sb (3.05 Å) bonds per nm², for the two new faces together.", "The slab is bare and stoichiometric. A learned potential (PET-OMat) chose its cut and starting positions, from which r²SCAN+rVV10 relaxed it. A reconstruction may have been missed, and no other thickness was tried.", "The values leave out spin–orbit coupling.", "The remaining notes are on the crystal's structure and ground state.", "A real form can lie above another if it is made at high pressure or temperature. DFT can also misrank two forms, as r²SCAN puts rutile above anatase, and hcp Co above bcc."], "values": {"surface_energy_J_per_m2": 0.65, "work_function_eV": 4.46, "tensile_surface_stress_averaged_over_directions_N_per_m": 0.6, "outer_atoms_move_out_from_slab_middle_A": {"Sn": -0.31, "Sb": 0.07}}, "structure": {"cell": {"a": 6.104}, "sites": [["Sn", "4a", 0, 0, 0], ["Sb", "4b", 0.5, 0.5, 0.5]], "relaxed_in": "r²SCAN+rVV10", "starting_structure": "a calculated one from the Materials Project", "slab": {"atoms": 28, "thickness_A": 15.1, "surface_cell": {"a": 6.1, "b": 8.63, "gamma": 90.0}}}, "ground_state": {"method": "r²SCAN+rVV10", "program": "dft", "energy_above_hull_meV_per_atom": 6, "magnetic_order": "none"}, "notes_on_the_results": {"notes": ["Another cut of this face gives 0.68 J/m².", "The remaining notes are on the crystal's structure and ground state.", "The crystal lies 6 meV per atom above another structure of this formula, one built by analogy with a form of GeAs, in space group C2/m."]}, "run_times": {"this_property": ["The learned potential PET-OMat, first guess at the structure, which DFT may not use (2 atoms): 7 s on 4 vCPUs (AMD EPYC).", "The learned potential PET-OMat, screening and relaxations of candidate slabs, 3 runs (at most 112 atoms): from 21 s (1 face) to 52 s (8 faces) on 16 vCPUs, summing to 1.7 min.", "r²SCAN+rVV10 relaxation in a fixed cell, 5 runs (cell with vacuum): from 8 s (10 atoms, 81 k-points, 5 steps) to 57 s (28 atoms, 30 k-points, 7 steps) on 16 vCPUs (AMD EPYC), summing to 1.9 min.", "r²SCAN+rVV10 single point, 7 runs: from 17 s (2 atoms, 3,211 k-points) to 56 s (4 atoms, 1,976 k-points) on 4 vCPUs (AMD EPYC), summing to 3.6 min.", "r²SCAN+rVV10 single point, 3 runs (cell with vacuum): from 14 s (14 atoms, 117 k-points) to 36 s (28 atoms, 63 k-points) on 16 vCPUs (AMD EPYC), summing to 71 s.", "Together these used 92 vCPU-minutes.", "These runs were for 5 cuts of its faces together."]}}